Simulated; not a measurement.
{"formula": "Mg5Pt6In", "space_group": "Immm", "property": "electric field gradients and quadrupole couplings", "method": {"name": "r²SCAN", "program": "dft", "known_error": "These runs use's own PAW data, which differ from the ground state's."}, "notes": ["The gradients are for atoms at rest. Vzz is the tensor's principal value of largest size. A coupling is the size of eQVzz/h, for the isotope's tabulated quadrupole moment Q (Stone, IAEA, INDC(NDS)-0833, 2021). A site's number counts its element's sites in the structure's order.", "Spin–orbit coupling is left out, which can move the gradients at and beside Pt and In. In our tests it moved some heavy elements' by next to nothing, and Bi's in Bi₂Se₃ by over half."], "caution": "Some of these results are doubtful; see the notes after them.", "structure": {"cell": {"a": 4.2, "b": 7.173, "c": 12.598}, "sites": [["Mg", "2a", 0, 0, 0], ["Mg", "4i", 0, 0, 0.3318], ["Mg", "4j", 0.5, 0, 0.1669], ["Pt", "4h", 0, 0.2551, 0.5], ["Pt", "8l", 0, 0.2478, 0.168], ["In", "2d", 0.5, 0, 0.5]], "relaxed_in": "r²SCAN", "starting_structure": "a calculated one from the Alexandria database"}, "values": {"sites": {"Mg1": {"Vzz_1e21_V_per_m2": 0.42, "asymmetry": 0.48, "isotope": "25Mg", "quadrupole_coupling_size_MHz": 2.03, "highest_NQR_line_MHz": 0.586}, "Mg2": {"Vzz_1e21_V_per_m2": -0.78, "asymmetry": 0.27, "isotope": "25Mg", "quadrupole_coupling_size_MHz": 3.77, "highest_NQR_line_MHz": 1.11}, "Mg3": {"Vzz_1e21_V_per_m2": -0.65, "asymmetry": 0.02, "isotope": "25Mg", "quadrupole_coupling_size_MHz": 3.1, "highest_NQR_line_MHz": 0.931}, "Pt1": {"Vzz_1e21_V_per_m2": 16.9, "asymmetry": 0.05, "Vzz_axis": "along b"}, "Pt2": {"Vzz_1e21_V_per_m2": 18.9, "asymmetry": 0.03, "Vzz_axis": "along b"}, "In": {"Vzz_1e21_V_per_m2": -3.03, "asymmetry": 0.27, "isotope": "115In", "quadrupole_coupling_size_MHz": 56.5, "highest_NQR_line_MHz": 9.36}}}, "ground_state": {"method": "r²SCAN", "program": "dft", "energy_above_hull_meV_per_atom": 0, "magnetic_order": "none"}, "notes_on_the_results": {"notes": ["By Löwdin's projections in the DFT code, Pt1's d orbitals hold 9.32 electrons, and dxy + dx²−y² − (dxz + dyz)/2 − dz² is −0.06, with z along the axis of Vzz; Pt2's d orbitals hold 9.35 electrons, and dxy + dx²−y² − (dxz + dyz)/2 − dz² is −0.07, with z along the axis of Vzz. These counts move charge from anions to cations, so they compare only between sites with like neighbours, and to about 0.03 electron. A positive imbalance makes Vzz more positive, but uneven p orbitals, which aren't counted, often outweigh it.", "The gradient at Pt1 and Pt2 is what is left of large parts that cancel.", "At Mg1, Mg2, Mg3 and In, a coarser mesh of k-points may change the gradient by up to a quarter, or by 0.04 × 10²¹ V/m² where it is small.", "We haven't compared a gradient at Pt1 and Pt2 with measurement, so the known error doesn't cover it."]}, "run_times": {"this_property": ["r²SCAN single point with electric field gradients (12 atoms, 1,080 k-points): 68 s on 4 vCPUs (Intel Xeon).", "r²SCAN single point with electric field gradients on a coarser k-mesh as a check (12 atoms, 480 k-points): 66 s on 4 vCPUs (Intel Xeon).", "r²SCAN single point (12 atoms, 480 k-points): 11 s on 16 vCPUs (AMD EPYC).", "Together these used 12 vCPU-minutes."]}}